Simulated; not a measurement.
{"fragment": "CH3", "formula": "CH3", "covered_by": "Cl*, 6 in the cell, or 5.3 a nm²", "face": "Mo(110)", "about": "Part of a network of reactions for the thermal atomic layer deposition of Mo on itself. The slab was cut from the crystal at rev-vdW-DF2's lattice (a = 3.149 Å), and is 6.7 Å thick, with its lowest 50% of atoms held. In rev-vdW-DF2's tests of this slab with Cl, CO and an adatom, a finer k-mesh than the energies' moved an energy of adsorption by up to 0.03 eV (1.5%), a wider cell (where the site was the same) by 0.02 eV (0.8%), and more held layers by 0.02 eV (0.9%), where the percentages are of those energies' mean size. ", "method": "Plane-wave PAW DFT in our DFT code. rev-vdW-DF2 made the structures and vibrations, from starts that learned potentials proposed, and r²SCAN+rVV10, optB88-vdW and RPBE are single points on those structures. optB88-vdW is close kin to rev-vdW-DF2, so their agreement shows little. RPBE has no dispersion, so it binds large fragments too weakly, to the slab and to each other. A star marks what is adsorbed. Energies are electronic, with no zero-point energy unless they say so. PET-MAD ran with D3 dispersion. The slab is Mo64, with its lowest 32 atoms held, in a cell of 1.12 nm² by 22.5 Å, with a dipole correction. Its k-mesh is 2×2 shifted for structures and 3×3 for energies, which are extrapolated from a Gaussian smearing of 0.2 eV. Each energy had a search for lower electronic states. rev-vdW-DF2's also tested for a magnet, and the other methods have spin only where it found one. In a bond or a structure the slab's atoms are marked (s) and the layer's (l), and z is from the slab's highest atom under the layer alone. Atoms count as bonded within 1.22 times the sum of their covalent radii plus 0.1 Å, and hollows of different stacking aren't told apart. Wavenumbers are with the slab held still, so by the reduced mass the stretch of a bond to one of its atoms is too low, by up to about half where that atom is much the lighter. The layer is held still too, so the stretch of a heavy atom's bond to one of its light atoms can be several times too low. The layer's copies are spectators, and whatever the equation names is added to them. Every structure has that same count, which stay whole on the slab but are arranged anew, and its energy is taken against the layer alone, as its own search arranged it, which needn't be the lowest way. What is added can squeeze the spectators into the rest of a small cell, which can cost more than on a wide face at this coverage. Only a metal atom that is added, bare or in a complex, may bond to spectators, and not if one of its ligands is their like. Any other bond to one counts as another species, and so as another step. Whether such a layer would form, or last at a process's temperature, isn't tested here.", "the_layer_alone_in_rev-vdW-DF2": {"copies_by_their_bonds": {"Cl to 3 Mo": 6}}, "known_errors": ["Against 9 binding energies of H, O and small molecules on Ru, Rh and Ir, derived from measurements, the mean absolute error was 0.33 eV (29% of the mean size) in rev-vdW-DF2, 0.49 (43%) in r²SCAN+rVV10, 0.33 (29%) in optB88-vdW and 0.29 (25%) in RPBE. In rev-vdW-DF2, all of them were too strong. RPBE's error is mostly that of NH₃ and two alkanes, which it binds too weakly or not at all. In rev-vdW-DF2, 7 differences between them of over 0.2 eV (0.61 on average) were 25% off, and 100% had the right sign. So rev-vdW-DF2 missed our pass mark (0.2 eV and 25%, with differences under 50% off and 85% right in sign). Trends between faces are barely tested. No measured case had a halogen, a precursor or a large ligand, or was on Mo or a compound.", "That check is of clean faces. Among spectators only two values were checked, water's binding among O on Ru and CO's barrier to burning among O on Rh (with 0.44 of a layer, against the measured 0.5), and the mean absolute error was 0.18 eV (20% of the mean size) in rev-vdW-DF2, 0.33 (37%) in r²SCAN+rVV10, 0.18 (21%) in optB88-vdW and 0.27 (30%) in RPBE. These are too few for a pass.", "A lower arrangement may exist. A fragment that is no step's reactant has seldom had such a start.", "Of 161 random states and tops on covered faces, a search twice as long from another seed found one lower by over 0.1 eV for 29 (18%), by 1.12 eV at most, and only a higher one for 25. It found one for 1 of the 2 that had none.", "In 14 random cases with no spin in the narrower cells, VASP's r²SCAN+rVV10 gave the saddles' heights over their two ends within 0.008 eV of this program's on average (1.0% of their mean size), and 0.04 eV at worst."], "search": "The learned potential PET-MAD relaxed 72 starts, and then 32 changes to the lowest. Some were set aside, as it bonded to a spectator (4 starts). Another learned potential relaxed the lowest again. DFT relaxed 5 of the proposed structures.", "reaction": "CH3(g) → CH3*", "its_energy_eV": {"covered": {"rev-vdW-DF2": -2.08, "r²SCAN+rVV10": -1.97, "optB88-vdW": -1.99, "RPBE": -1.38, "range": "0.70 eV, 38% of their mean size (0.11 eV without RPBE)", "signs": "agree"}, "clean": {"rev-vdW-DF2": -2.68, "r²SCAN+rVV10": -2.65, "optB88-vdW": -2.58, "RPBE": -2.04}}, "rise_from_the_clean_face_eV": {"rev-vdW-DF2": 0.61, "r²SCAN+rVV10": 0.68, "optB88-vdW": 0.58, "RPBE": 0.66, "range": "0.10 eV, 16% of their mean size (0.10 eV without RPBE)", "signs": "agree"}, "in_rev-vdW-DF2": {"bonded": "C to 3 Mo; H to 1 Mo", "bonded_on_the_clean_face": "C to 3 Mo", "bonds_to_the_slab_Å": {"C1–Mo(s)": [2.31, 2.38, 2.48], "H2–Mo(s)": [2.14]}, "own_bonds_Å": {"C1–H2": 1.14, "C1–H3": 1.1, "C1–H4": 1.14}, "bader_charge_e": -0.49, "bader_charges_e": {"C1": -0.52, "H2": -0.02, "H3": 0.06, "H4": -0.02}, "work_function_eV": {"the_layer_alone": 4.61, "with_it": 4.46}, "wavenumbers_cm-1": "207 288 381 438 490 661 1226 1269 1367 2573 2609 2941", "to_the_nearest_spectators_Å": ["H3–Cl(l) 2.63", "H2–Cl(l) 3.03", "H2–Cl(l) 3.99"], "structure_Å": "C1 0.00 0.00 1.67; H2 1.05 0.35 1.92; H3 -0.62 0.49 2.44; H4 0.00 -1.09 1.97; Mo(s) -0.34 -1.70 -0.10; Mo(s) -1.38 0.86 0.02; Mo(s) 1.25 0.91 -0.14; Cl(l) -3.15 0.08 1.88; Cl(l) 3.79 -0.94 1.87; Cl(l) 4.30 2.66 1.88"}, "run_times": ["a search for a fragment's layers with the learned potential PET-MAD (80 atoms): 1,005 s on 16 vCPUs (AMD EPYC).", "anneals by molecular dynamics, and relaxations with a learned potential, and not DFT (70 atoms): 75 s on one shared H100.", "relaxations with a learned potential, and not DFT, 2 runs (70 to 74 atoms): 1 s each on one shared H100.", "rev-vdW-DF2 relaxation of a slab in our DFT code, 10 runs (70 to 74 atoms): 36 to 369 s each on 16 vCPUs (AMD EPYC, Intel Xeon).", "rev-vdW-DF2 single point on a slab in our DFT code, with a search for lower electronic states, 4 runs (70 to 74 atoms): 20 to 693 s each on 16 vCPUs (AMD EPYC, Intel Xeon).", "a search for a fragment's poses with the learned potential PET-MAD (68 atoms): 51 s on 16 vCPUs (AMD EPYC).", "a search for a fragment's poses among spectators with the learned potential PET-MAD (74 atoms): 153 s on 16 vCPUs (AMD EPYC).", "r²SCAN+rVV10 single point on a slab in our DFT code, with a search for lower electronic states, 2 runs (70 to 74 atoms): 107 to 125 s each on 16 vCPUs (AMD EPYC).", "optB88-vdW single point on a slab in our DFT code, with a search for lower electronic states, 2 runs (70 to 74 atoms): 40 to 67 s each on 16 vCPUs (AMD EPYC).", "RPBE single point on a slab in our DFT code, with a search for lower electronic states, 2 runs (70 to 74 atoms): 29 to 37 s each on 16 vCPUs (AMD EPYC).", "rev-vdW-DF2 force constants of an adsorbate by finite differences in our DFT code (74 atoms): 678 s on 16 vCPUs (Intel Xeon)."]}